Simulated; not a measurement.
{"material": "amorphous Al₆₈Mg₃₂ oxynitride with 18% N", "family": "silicate glasses and oxynitrides", "design": {"base": "Al", "second": "Mg", "second_percent": 32, "third": null, "third_percent": 0, "fourth": null, "fourth_percent": 0, "nitrogen": 18}, "nominal_atomic_percent": {"Al": 30.5, "Mg": 14.35, "N": 9.93, "O": 45.22}, "method": "One cell of this glass, which learned potentials quenched from the melt and DFT then relaxed. One cell's values scatter about the glass's. Springs kept the hot anions from pairing. So fast a quench leaves more disorder than a real glass has, and the composition may really crystallise or unmix. VASP then calculated the cells in r²SCAN+rVV10 at one k-point, without spin. A cell counts as relaxed if no force is over 0.15 eV/Å. A learned potential proposes how the ions follow a strain or a field, and directions in which it slides are pinned. That can leave one cell's modulus a fifth too high. The moduli are Voigt's averages, an upper bound. Neighbours are counted within 1.32 times the cation's usual distance to its three nearest anions, and their means are over the cations. The mean bond length averages each kind of bond's median. The formation energy is from the elements' crystals and molecules, whose runs had their own cutoff and k-meshes, with no correction. The electrons' responses are plain r²SCAN's. The spectrum is of independent electrons on a finer mesh, with the empty bands raised by HSE06's shift. Tauc's line is fitted where α is 30,000 to 200,000 per cm, and no gap is given where it ends well below the cells' lowest transitions. The index is at 633 nm, from ε∞ in a finite field, with that spectrum's dispersion.", "check_against_measurements": {"summary": "Against measurements on dense films and bulk glasses of oxides and oxynitrides, this method's mean error, and its root-mean-square error in a change, were: density 1% low and 5% (45 cases); Young's modulus 18% low and 21% (29 cases); index 1% high and 3% (34 cases); dielectric constant κ 3% low and 37% (76 cases); Tauc gap 13% low and 23% (31 cases, and 1 with no value). Over amorphous materials of all sorts, they were 1% high and 2% for 50 bond lengths, and 1% high and 13% for 53 coordination numbers. No formation energy or thermal conductivity was compared.", "properties": {"density": {"bar": "met", "least_change_taken_as_resolved": "12%"}, "Young's modulus": {"bar": "missed, with an error in a change of 21% (23% among films), against a bar of 11% and 64% for predicting no change", "least_change_taken_as_resolved": "26%"}, "refractive index": {"bar": "missed, with an error in a change of 4.1% among films, against a bar of 3.5% and 19% for predicting no change", "least_change_taken_as_resolved": "7%"}, "dielectric constant κ": {"bar": "missed, with an error in a change of 37% (45% among films), against a bar of 15% and 90% for predicting no change", "least_change_taken_as_resolved": "57%"}, "Tauc gap": {"bar": "missed, with an error in a change of 23%, against a bar of 9% and 39% for predicting no change", "least_change_taken_as_resolved": "26%"}, "mean bond length": {"bar": "missed, with an error in a change of 2.7% among films, against a bar of 2% and 22% for predicting no change", "least_change_taken_as_resolved": "4%"}, "mean coordination number": {"bar": "missed, with an error in a change of 13% (15% among films), against a bar of 10% and 69% for predicting no change", "least_change_taken_as_resolved": "17%"}}}, "atoms_in_the_cell": {"Al": 30, "Mg": 14, "N": 10, "O": 44}, "density_g_per_cm3": 2.991, "youngs_modulus_gpa": 153.015, "mean_coordination": 4.364, "mean_bond_length_angstrom": 1.884, "formation_energy_ev_per_atom": -2.768, "bulk_modulus_gpa": 121.73, "shear_modulus_gpa": 59.285, "failures": [], "structure_from_the_learned_potential": {"cubic_cell_side_angstrom": 10.356, "positions_angstrom": {"Al": [[4.362, 0.25, 6.539], [9.532, 8.524, 7.193], [8.143, 3.611, 3.008], [7.825, 9.584, 2.482], [6.417, 1.967, 8.021], [3.901, 3.26, 3.06], [0.878, 2.858, 4.669], [5.113, 4.908, 8.003], [10.054, 6.078, 9.3], [4.321, 5.688, 0.768], [1.843, 10.049, 7.123], [9.897, 3.351, 0.095], [5.449, 7.966, 10.344], [4.625, 10.346, 2.018], [5.541, 2.924, 5.337], [0.25, 3.83, 7.209], [1.601, 4.937, 2.195], [2.204, 4.567, 9.542], [8.018, 5.743, 7.291], [4.68, 3.081, 0.051], [2.295, 7.754, 9.483], [6.431, 9.074, 7.552], [3.351, 7.779, 6.417], [1.591, 9.366, 1.849], [0.936, 7.388, 4.283], [4.91, 0.681, 9.623], [6.643, 6.542, 2.766], [0.179, 0.057, 10.068], [5.575, 6.778, 5.705], [2.389, 1.862, 8.602]], "Mg": [[7.407, 5.117, 0.116], [8.117, 8.129, 4.901], [9.599, 0.965, 7.731], [6.789, 0.809, 4.352], [9.705, 5.293, 4.79], [9.256, 6.561, 2.17], [8.362, 8.424, 9.975], [2.975, 5.122, 5.525], [3.629, 7.366, 3.27], [3.078, 0.454, 4.198], [0.001, 10.245, 4.476], [8.522, 2.799, 5.708], [7.891, 1.622, 0.415], [2.07, 2.103, 1.378]], "N": [[4.082, 4.626, 9.554], [1.228, 3.958, 0.664], [2.554, 7.039, 4.921], [4.318, 6.032, 6.798], [7.03, 2.796, 4.29], [3.427, 1.731, 10.086], [5.503, 0.267, 7.933], [6.146, 2.098, 9.858], [5.986, 6.514, 1.064], [8.397, 3.503, 1.169]], "O": [[6.629, 8.239, 9.088], [9.862, 7.331, 5.324], [1.178, 4.368, 5.694], [4.269, 3.865, 4.634], [3.062, 9.585, 5.77], [2.968, 1.192, 7.105], [0.472, 5.994, 3.125], [9.672, 3.401, 3.98], [5.524, 3.28, 7.112], [9.768, 4.382, 8.922], [7.258, 6.528, 5.923], [1.225, 0.523, 8.647], [9.646, 1.684, 9.772], [1.353, 1.228, 4.254], [7.882, 7.862, 2.843], [1.455, 6.199, 9.241], [5.416, 6.903, 3.946], [0.668, 8.784, 3.22], [4.661, 3.938, 1.636], [1.289, 8.673, 0.241], [7.948, 5.401, 3.194], [5.219, 8.462, 6.351], [5.018, 9.692, 0.419], [0.008, 2.255, 6.388], [0.948, 0.544, 1.289], [2.118, 3.532, 3.178], [8.411, 9.984, 0.902], [7.928, 9.046, 6.654], [8.456, 10.118, 4.051], [3.858, 7.314, 10.087], [3.276, 9.304, 2.583], [9.03, 4.558, 6.495], [7.879, 1.711, 7.189], [2.428, 8.454, 7.863], [0.25, 9.731, 6.406], [6.176, 10.175, 2.767], [1.742, 3.467, 8.233], [9.251, 6.914, 7.97], [3.843, 1.509, 2.604], [9.549, 9.428, 8.823], [9.03, 6.604, 0.264], [6.832, 5.253, 8.514], [2.99, 6.025, 1.934], [4.996, 1.141, 5.178]]}}, "structure_relaxed_by_dft": {"cubic_cell_side_angstrom": 10.345, "positions_angstrom": {"Al": [[4.374, 0.222, 6.526], [9.531, 8.497, 7.164], [8.137, 3.614, 3.0], [7.808, 9.58, 2.483], [6.414, 1.967, 8.013], [3.901, 3.257, 3.065], [0.882, 2.859, 4.662], [5.101, 4.907, 7.996], [10.044, 6.068, 9.293], [4.315, 5.683, 0.772], [1.849, 10.042, 7.108], [9.882, 3.339, 0.089], [5.448, 7.954, 10.333], [4.613, 10.338, 2.012], [5.536, 2.929, 5.34], [0.249, 3.818, 7.198], [1.594, 4.929, 2.201], [2.196, 4.558, 9.536], [8.006, 5.729, 7.288], [4.671, 3.075, 0.051], [2.297, 7.742, 9.468], [6.434, 9.066, 7.541], [3.344, 7.772, 6.401], [1.575, 9.353, 1.846], [0.932, 7.378, 4.284], [4.91, 0.675, 9.614], [6.641, 6.533, 2.766], [0.19, 0.049, 10.041], [5.565, 6.773, 5.7], [2.397, 1.857, 8.593]], "Mg": [[7.397, 5.111, 0.12], [8.1, 8.122, 4.892], [9.588, 0.948, 7.71], [6.778, 0.817, 4.348], [9.682, 5.284, 4.781], [9.253, 6.58, 2.175], [8.358, 8.413, 9.96], [2.972, 5.125, 5.525], [3.625, 7.358, 3.263], [3.082, 0.452, 4.197], [10.343, 10.246, 4.466], [8.518, 2.787, 5.686], [7.882, 1.612, 0.413], [2.061, 2.096, 1.4]], "N": [[4.072, 4.622, 9.547], [1.22, 3.95, 0.669], [2.552, 7.035, 4.913], [4.308, 6.046, 6.804], [7.016, 2.811, 4.277], [3.424, 1.72, 10.088], [5.511, 0.267, 7.929], [6.136, 2.099, 9.844], [5.982, 6.51, 1.064], [8.385, 3.503, 1.163]], "O": [[6.628, 8.224, 9.074], [9.847, 7.33, 5.333], [1.175, 4.368, 5.692], [4.257, 3.864, 4.64], [3.055, 9.572, 5.754], [2.991, 1.181, 7.106], [0.467, 5.981, 3.136], [9.664, 3.396, 3.973], [5.521, 3.284, 7.112], [9.758, 4.373, 8.907], [7.248, 6.517, 5.922], [1.229, 0.522, 8.63], [9.633, 1.671, 9.75], [1.359, 1.229, 4.237], [7.87, 7.862, 2.851], [1.453, 6.192, 9.226], [5.412, 6.904, 3.941], [0.643, 8.765, 3.21], [4.643, 3.936, 1.634], [1.283, 8.662, 0.233], [7.959, 5.408, 3.197], [5.217, 8.474, 6.332], [5.018, 9.675, 0.422], [0.011, 2.243, 6.376], [0.937, 0.541, 1.284], [2.117, 3.533, 3.189], [8.385, 9.968, 0.897], [7.927, 9.038, 6.638], [8.446, 10.124, 4.045], [3.856, 7.308, 10.082], [3.258, 9.3, 2.577], [9.015, 4.544, 6.485], [7.869, 1.699, 7.164], [2.441, 8.454, 7.858], [0.256, 9.719, 6.391], [6.159, 10.167, 2.774], [1.738, 3.457, 8.226], [9.243, 6.895, 7.959], [3.842, 1.51, 2.607], [9.544, 9.406, 8.803], [9.024, 6.601, 0.268], [6.824, 5.245, 8.514], [2.978, 6.02, 1.929], [4.99, 1.147, 5.177]]}}, "run_times": ["melt and quench on the learned potential PET-MAD-S 1.6 (with VASP's single points, to correct its pressure), 6 runs (96 to 98 atoms): 5,307 to 5,393 s each on 4 vCPUs (AMD EPYC).", "r²SCAN+rVV10 relaxation in VASP, 6 runs (96 to 98 atoms): 162 to 353 s each on 16 vCPUs (AMD EPYC, Intel Xeon).", "r²SCAN response to a field in VASP, 4 runs (96 to 98 atoms): 753 to 1,519 s each on 16 vCPUs (AMD EPYC).", "r²SCAN+rVV10 force constants in VASP, 4 runs (96 to 98 atoms): 373 to 791 s each on 16 vCPUs (AMD EPYC, Intel Xeon).", "r²SCAN+rVV10 elastic constants in VASP, 6 runs (96 to 98 atoms): 526 to 1,005 s each on 16 vCPUs (AMD EPYC, Intel Xeon).", "HSE06 levels in VASP, 4 runs (96 to 98 atoms): 101 to 155 s each on 16 vCPUs (AMD EPYC, Intel Xeon).", "r²SCAN optical spectrum in VASP, 4 runs (96 to 98 atoms): 291 to 430 s each on 16 vCPUs (AMD EPYC)."]}